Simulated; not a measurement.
{"formula": "BaMg5Si2", "space_group": "Immm", "property": "Bader charges", "method": {"name": "r²SCAN, with Bader's analysis of the density", "program": "our DFT code", "known_error": "In our tests on over 100 crystals, our DFT code's and VASP's mean charges of an element differed by 0.01 e in the median, and by about 0.3 e at most, in perchlorates, where our DFT code's match a calculation with all the electrons."}, "notes": ["A Bader charge is not an oxidation state: in a salt it's usually smaller, and in an alloy it also counts how the atoms share the space.", "Our own script averages the atoms' charges, and gives any maximum of the density on a bond between two like atoms of a non-metal or metalloid to those atoms.", "Electrons between the atoms, as in an electride, count as an atom's unless the density has a maximum there."], "caution": "Some of these results are doubtful; see the notes after them.", "values": {"mean_charges_e": {"Ba": 1.14, "Mg": null, "Si": -3.18}, "mean_basin_volumes_Å3": {"Ba": 29.9, "Mg": 11.4, "Si": 48.7}, "electrons_outside_the_atoms_per_formula_unit": null}, "structure": {"cell": {"a": 4.369, "b": 8.048, "c": 10.861}, "sites": [["Ba", "2a", 0, 0, 0], ["Mg", "2d", 0.5, 0, 0.5], ["Mg", "8l", 0, 0.1839, 0.3476], ["Si", "4j", 0.5, 0, 0.2501]], "relaxed_in": "r²SCAN", "starting_structure": "a calculated one from the Alexandria database"}, "ground_state": {"method": "r²SCAN", "program": "our DFT code", "energy_above_hull_meV_per_atom": 20, "magnetic_order": "none"}, "notes_on_the_results": {"notes": ["The density has maxima away from the nuclei, whose 0.59 electrons per formula unit belong to no atom.", "Some are so faint that a small change of the density could remove them. Mg has +1.16 e with them and about +1.04 without, so its charge is not settled.", "The basins leave out 4% of the cell, where the density is under 0.001 electrons per bohr³ or belongs to no atom."]}, "run_times": {"this_property": ["Our DFT code, r²SCAN single point with Bader charges (8 atoms, 540 k-points): 21 s on 4 vCPUs (AMD EPYC)."]}}